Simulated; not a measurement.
{"material": "amorphous SiO₂/largely crystalline HfO₂ with an oxide layer of 75% Sr and 25% Mo", "family": "dipole layers between amorphous silica and largely crystalline hafnia", "design": {"dopant": "Sr", "codopant": "Mo", "share": 25}, "added_cations_1e14_per_cm2": {"Mo": 1.81, "Sr": 5.44}, "method": "Learned potentials made this structure. NEP89 quenched the two films, and PET-MAD relaxed them, and then, with every mass set to 25 u, melted the middle of the stack at 5000 K, held it at 3200 K for 4.5 ps, cooled it to 1400 K in 9 ps and then to 100 K, and relaxed it. r²SCAN at 500 eV (PAW, Γ point, dipole correction) then relaxed it for up to 12 steps, towards 0.12 eV/Å. Atoms tagged 0 stayed where the potentials put them, and those tagged 2 moved as one body. The undoped stacks' and crystalline oxides' values were calculated beforehand in the DFT code, with the same PAW files. A threshold shift is the vacuum step of a blank, which is the same stack with a layer of HfO₂, less this stack's.", "check_against_measurements": "This method missed its check: for six elements, differences between mean shifts were 0.32 V off, where 0.25 was allowed and predicting no change gives 0.44. That supports a large change's direction, and not its size. The other quantities are unchecked. No measured shift was compared for Mo. Measured with Sr alone, in other stacks: the most negative of five caps of unknown dose (Kirsch et al., Applied Physics Letters, 2008), whose shifts were 0.25 to 0.6 V in size (Sivasubramani et al., VLSI Symposium 2007).", "limits": "There is no silicon channel, gate metal or fixed charge, and the layer was put at the interface by hand. The potentials have no explicit long-range electrostatics. PET-MAD's energies favour large dipoles more than r²SCAN's do, so it probably exaggerates differences between layers. The slab's free faces can set its gap. The melt's height is fixed by an assumed volume for each oxide, which the added thickness mostly repeats.", "note": "This is one small glass. Its step scatters from glass to glass by 0.6 to 1.2 V, depending on the layer, so only the mean of many is a prediction. A state's shares are as the DFT code divides it among the atoms, and another division would give other shares.", "zero_of_the_shifts": "The blank only adds HfO₂ to HfO₂, which should shift nothing, yet its vacuum step lies 0.26 ± 0.05 V from that of the stack with no layer, for an unknown cause. So the zero of these shifts is unsure by about that much, and those from the blank were mostly more negative than the measured ones.", "threshold_shift_of_all_cells_V": {"mean": -0.851, "standard_error": 0.081, "cells": 127, "mean_from_the_stack_with_no_layer": -0.588}, "r2SCAN": {"vacuum_step_hafnia_less_silica_eV": -1.566, "slab_gap_eV": 3.543, "highest_filled_state_shares": {"Si": 0.04, "O": 0.94, "Hf": 0.0, "Sr": 0.01, "Mo": 0.0}, "lowest_empty_state_shares": {"Si": 0.0, "O": 0.4, "Hf": 0.03, "Sr": 0.02, "Mo": 0.54}, "threshold_shift_V": -0.526, "largest_force_left_eV_per_angstrom": 0.117, "dopants": {"Mo": {"effective_coordination_number": 4.09, "oxygen_bond_angstrom": 1.793, "share_of_its_oxygens_on_Si": 0.0, "share_of_its_oxygens_on_Hf": 0.33}, "Sr": {"effective_coordination_number": 5.18, "oxygen_bond_angstrom": 2.514, "share_of_its_oxygens_on_Si": 0.3, "share_of_its_oxygens_on_Hf": 0.48}}, "Si_O_Si_bridges": 47, "oxygens_on_one_Si": 3, "O_O_bonds": 0}, "structure_from_the_learned_potentials": {"cell_angstrom": [10.5, 10.5, 30.0], "elements": "Si O Si Si Si O O O O Si O O Si O O O O O Si O O Si O O Si Si O Si O Si O O O O Si O O Si O Si O O O Si Si O Si Si Si O Si O O O Si O O O O O O O O Si O O O O O Si O O O Hf Hf Hf Hf Hf Hf O Hf O Hf O O O O O Hf Hf O O O O Hf O O O Hf O O O O O Hf O O O O Hf Hf Hf Hf O O O O O O O O Hf O Hf O O O Hf O O O O Hf O O O O Hf O Hf O O Hf O O Sr Mo O O Sr O Sr Sr Mo O O Sr O O O O Sr O O", "tags": "11110110001110111110001100100110001001000111100100111100011001000011011112122121111121212221122221111212121121221211221111211221112211222222122211111111111111111111", "positions_angstrom": [[9.194, 8.62, 11.947], [9.668, 10.13, 12.2], [6.317, 7.706, 11.95], [2.29, 7.308, 9.763], [8.864, 7.868, 6.616], [10.294, 2.173, 12.258], [1.229, 6.306, 10.56], [5.533, 2.681, 6.954], [7.373, 4.471, 6.314], [2.384, 2.802, 9.169], [10.293, 7.606, 12.677], [9.318, 3.674, 10.497], [5.454, 4.858, 12.055], [10.433, 10.126, 8.844], [4.409, 10.103, 10.696], [8.866, 1.089, 10.125], [9.159, 8.171, 10.418], [3.356, 1.812, 9.993], [7.959, 7.397, 9.627], [9.747, 3.645, 5.665], [7.304, 3.575, 8.758], [9.928, 2.061, 6.045], [6.344, 6.164, 12.439], [1.908, 6.201, 13.136], [4.35, 5.27, 9.074], [6.373, 3.944, 7.464], [2.618, 8.343, 10.933], [0.784, 9.171, 7.832], [3.167, 4.187, 8.954], [2.515, 4.652, 13.265], [1.89, 3.678, 12.115], [6.188, 0.344, 5.935], [8.029, 0.079, 7.78], [1.421, 7.861, 8.518], [0.294, 3.519, 11.35], [2.064, 2.247, 7.706], [4.922, 0.519, 8.287], [6.27, 1.98, 12.112], [10.311, 8.581, 6.695], [8.949, 4.845, 6.446], [3.718, 6.763, 9.153], [2.805, 9.843, 13.001], [7.718, 8.346, 12.641], [8.579, 4.422, 9.324], [4.7, 0.918, 9.851], [1.906, 10.106, 7.149], [2.13, 1.106, 6.572], [9.152, 1.123, 11.712], [5.07, 1.144, 6.787], [5.334, 5.141, 7.805], [3.668, 9.226, 11.821], [4.915, 8.317, 12.394], [5.961, 1.68, 10.518], [8.034, 5.832, 9.916], [7.746, 10.481, 6.174], [3.649, 1.097, 5.989], [9.071, 6.394, 5.941], [5.067, 4.994, 10.496], [5.188, 1.388, 13.067], [9.815, 1.931, 7.674], [0.899, 1.515, 5.574], [7.78, 1.432, 12.479], [9.45, 4.824, 8.003], [9.256, 0.728, 8.613], [8.181, 7.773, 8.101], [7.981, 8.925, 5.735], [4.127, 4.733, 13.014], [6.426, 3.608, 12.285], [8.751, 1.072, 5.457], [0.658, 6.293, 12.085], [6.582, 7.888, 10.346], [1.017, 3.008, 9.954], [3.207, 0.804, 18.68], [7.081, 9.138, 24.114], [6.389, 7.462, 19.405], [8.831, 6.554, 23.015], [5.328, 1.302, 23.012], [3.518, 4.981, 20.248], [5.329, 6.552, 23.016], [7.039, 5.395, 18.829], [7.156, 4.349, 20.513], [10.433, 8.757, 19.212], [9.026, 2.214, 18.477], [5.238, 3.962, 20.368], [1.828, 10.433, 24.483], [7.79, 8.844, 19.798], [0.084, 5.145, 22.535], [1.75, 6.431, 20.89], [0.08, 9.141, 24.114], [1.829, 6.552, 23.019], [0.076, 10.395, 22.53], [1.848, 1.153, 20.872], [1.635, 3.865, 20.438], [3.577, 10.39, 22.528], [0.08, 3.889, 24.116], [7.08, 2.415, 22.724], [1.827, 2.739, 24.54], [3.19, 6.306, 18.767], [8.994, 9.091, 17.882], [2.427, 9.0, 17.749], [0.245, 6.116, 18.597], [8.831, 7.99, 24.541], [0.172, 0.978, 18.856], [5.329, 10.431, 24.485], [7.058, 0.235, 20.223], [0.08, 7.671, 22.724], [1.926, 0.365, 15.707], [9.241, 3.959, 19.579], [8.827, 10.431, 24.489], [3.739, 10.352, 20.4], [8.831, 1.303, 23.014], [3.58, 9.138, 24.113], [0.301, 10.313, 20.472], [1.829, 7.992, 24.543], [4.266, 1.486, 16.452], [5.321, 9.292, 19.851], [7.081, 10.388, 22.529], [3.579, 7.665, 22.727], [5.35, 6.516, 20.832], [8.761, 6.074, 20.936], [8.34, 3.414, 17.038], [8.942, 5.391, 17.744], [0.079, 2.423, 22.721], [1.811, 2.386, 19.043], [9.609, 5.572, 15.904], [7.08, 7.665, 22.725], [8.826, 5.181, 24.486], [1.777, 7.702, 19.099], [8.94, 0.796, 20.879], [3.304, 3.643, 18.574], [5.33, 2.739, 24.538], [3.576, 5.138, 22.533], [0.079, 5.24, 20.482], [5.297, 1.096, 20.926], [7.077, 5.139, 22.53], [3.578, 2.416, 22.725], [5.327, 5.18, 24.488], [3.578, 3.887, 24.116], [8.831, 2.74, 24.542], [1.827, 1.304, 23.011], [2.098, 9.1, 20.521], [5.33, 7.99, 24.539], [7.08, 3.887, 24.114], [1.829, 5.182, 24.495], [9.724, 9.018, 16.084], [1.484, 8.635, 14.695], [4.741, 6.94, 16.192], [8.105, 7.305, 17.593], [5.352, 7.689, 17.723], [3.077, 1.615, 13.754], [5.906, 7.285, 14.954], [8.324, 7.399, 14.986], [10.005, 3.475, 14.963], [3.304, 0.006, 16.772], [0.525, 3.147, 17.654], [7.997, 0.379, 18.201], [2.126, 4.97, 16.884], [7.265, 2.406, 19.601], [3.009, 6.994, 15.715], [10.3, 4.936, 12.282], [4.893, 5.211, 16.487], [5.551, 3.16, 17.784], [2.068, 3.966, 14.655], [4.265, 9.347, 15.908]]}, "structure_after_r2SCAN": {"cell_angstrom": [10.5, 10.5, 30.0], "elements": "Si O Si Si Si O O O O Si O O Si O O O O O Si O O Si O O Si Si O Si O Si O O O O Si O O Si O Si O O O Si Si O Si Si Si O Si O O O Si O O O O O O O O Si O O O O O Si O O O Hf Hf Hf Hf Hf Hf O Hf O Hf O O O O O Hf Hf O O O O Hf O O O Hf O O O O O Hf O O O O Hf Hf Hf Hf O O O O O O O O Hf O Hf O O O Hf O O O O Hf O O O O Hf O Hf O O Hf O O Sr Mo O O Sr O Sr Sr Mo O O Sr O O O O Sr O O", "tags": "11110110001110111110001100100110001001000111100100111100011001000011011112122121111121212221122221111212121121221211221111211221112211222222122211111111111111111111", "positions_angstrom": [[9.268, 8.612, 11.927], [9.725, 10.129, 12.166], [6.391, 7.709, 11.963], [2.301, 7.313, 9.756], [8.864, 7.868, 6.616], [10.319, 2.18, 12.251], [1.26, 6.293, 10.549], [5.533, 2.681, 6.954], [7.373, 4.471, 6.314], [2.384, 2.802, 9.169], [10.371, 7.604, 12.665], [9.331, 3.697, 10.494], [5.529, 4.85, 12.002], [10.433, 10.126, 8.844], [4.435, 10.088, 10.672], [8.88, 1.107, 10.121], [9.221, 8.14, 10.406], [3.371, 1.818, 9.994], [7.986, 7.403, 9.629], [9.747, 3.645, 5.665], [7.304, 3.575, 8.758], [9.928, 2.061, 6.045], [6.413, 6.152, 12.384], [1.965, 6.173, 13.127], [4.35, 5.27, 9.074], [6.373, 3.944, 7.464], [2.656, 8.314, 10.95], [0.784, 9.171, 7.832], [3.167, 4.187, 8.954], [2.599, 4.632, 13.211], [1.916, 3.694, 12.071], [6.188, 0.344, 5.935], [8.029, 0.079, 7.78], [1.421, 7.861, 8.518], [0.303, 3.526, 11.335], [2.064, 2.247, 7.706], [4.922, 0.519, 8.287], [6.323, 1.97, 12.076], [10.311, 8.581, 6.695], [8.949, 4.845, 6.446], [3.718, 6.763, 9.153], [2.875, 9.832, 12.979], [7.807, 8.326, 12.642], [8.576, 4.428, 9.321], [4.712, 0.917, 9.845], [1.906, 10.106, 7.149], [2.13, 1.106, 6.572], [9.188, 1.119, 11.7], [5.07, 1.144, 6.787], [5.334, 5.141, 7.805], [3.729, 9.203, 11.803], [4.982, 8.318, 12.4], [5.991, 1.664, 10.49], [8.024, 5.836, 9.908], [7.746, 10.481, 6.174], [3.649, 1.097, 5.989], [9.071, 6.394, 5.941], [5.108, 4.984, 10.461], [5.24, 1.395, 13.036], [9.815, 1.931, 7.674], [0.899, 1.515, 5.574], [7.813, 1.398, 12.463], [9.45, 4.824, 8.003], [9.256, 0.728, 8.613], [8.181, 7.773, 8.101], [7.981, 8.925, 5.735], [4.199, 4.729, 12.949], [6.491, 3.595, 12.225], [8.751, 1.072, 5.457], [0.711, 6.278, 12.078], [6.634, 7.932, 10.36], [1.013, 2.985, 9.947], [3.632, 0.737, 18.569], [7.503, 9.064, 23.985], [6.807, 7.388, 19.274], [9.253, 6.48, 22.886], [5.75, 1.228, 22.884], [3.932, 4.9, 20.123], [5.75, 6.478, 22.888], [7.425, 5.286, 18.712], [7.54, 4.259, 20.405], [10.842, 8.676, 19.086], [9.441, 2.129, 18.413], [5.633, 3.864, 20.272], [2.249, 10.359, 24.355], [8.191, 8.791, 19.678], [0.505, 5.072, 22.407], [2.162, 6.358, 20.768], [0.502, 9.067, 23.986], [2.25, 6.478, 22.891], [0.498, 10.321, 22.402], [2.265, 1.076, 20.748], [2.053, 3.786, 20.326], [3.999, 10.316, 22.4], [0.502, 3.815, 23.988], [7.502, 2.342, 22.596], [2.249, 2.665, 24.412], [3.603, 6.227, 18.648], [9.384, 9.029, 17.787], [2.858, 8.922, 17.679], [0.652, 6.029, 18.474], [9.252, 7.916, 24.413], [0.598, 0.886, 18.738], [5.75, 10.357, 24.357], [7.468, 0.169, 20.114], [0.502, 7.597, 22.596], [2.259, 0.308, 15.702], [9.642, 3.867, 19.521], [9.249, 10.358, 24.361], [4.156, 10.26, 20.274], [9.252, 1.229, 22.886], [4.002, 9.065, 23.984], [0.728, 10.229, 20.351], [2.251, 7.918, 24.414], [4.68, 1.374, 16.34], [5.716, 9.189, 19.715], [7.503, 10.315, 22.4], [4.0, 7.591, 22.599], [5.777, 6.421, 20.698], [9.188, 6.032, 20.795], [8.722, 3.32, 16.984], [9.326, 5.316, 17.67], [0.501, 2.349, 22.593], [2.225, 2.311, 18.938], [9.91, 5.484, 15.818], [7.502, 7.591, 22.597], [9.248, 5.107, 24.358], [2.178, 7.619, 19.001], [9.364, 0.746, 20.741], [3.716, 3.556, 18.459], [5.751, 2.665, 24.41], [3.997, 5.064, 22.404], [0.492, 5.157, 20.366], [5.704, 1.002, 20.802], [7.499, 5.065, 22.402], [4.0, 2.342, 22.597], [5.749, 5.106, 24.36], [4.0, 3.813, 23.988], [9.253, 2.666, 24.414], [2.248, 1.23, 22.882], [2.508, 9.022, 20.416], [5.752, 7.916, 24.411], [7.501, 3.813, 23.986], [2.251, 5.108, 24.367], [10.089, 8.909, 15.985], [1.774, 8.542, 14.716], [5.069, 6.845, 16.1], [8.498, 7.23, 17.54], [5.769, 7.595, 17.593], [3.138, 1.584, 13.707], [6.214, 7.182, 14.843], [8.622, 7.303, 14.918], [10.252, 3.344, 14.942], [3.698, -0.081, 16.671], [0.905, 3.08, 17.576], [8.402, 0.32, 18.075], [2.491, 4.877, 16.794], [7.655, 2.323, 19.498], [3.332, 6.886, 15.626], [10.331, 4.941, 12.275], [5.234, 5.114, 16.373], [5.964, 3.059, 17.651], [2.225, 3.902, 14.596], [4.59, 9.237, 15.761]]}, "run_times": ["melt and quench of 2 cells with the learned potential PET-MAD, 64 runs (164 atoms): 2,013 to 4,847 s each on 4 vCPUs (AMD EPYC, Intel Xeon).", "r²SCAN relaxation, 128 runs (164 atoms): 104 to 1,006 s each on 16 vCPUs (AMD EPYC, Intel Xeon).", "HSE06 single point, 4 runs (164 atoms): 482 to 941 s each on 16 vCPUs (AMD EPYC, Intel Xeon)."]}